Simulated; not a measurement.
{"formula": "ScZrPd", "space_group": "Cmcm", "property": "Bader charges", "method": {"name": "r²SCAN, with Bader's analysis of the density", "program": "our DFT code", "known_error": "In our tests on over 100 crystals, our DFT code's and VASP's mean charges of an element differed by 0.01 e in the median, and by about 0.3 e at most, in perchlorates, where our DFT code's match a calculation with all the electrons."}, "notes": ["A Bader charge is not an oxidation state: in a salt it's usually smaller, and in an alloy it also counts how the atoms share the space.", "Our own script averages the atoms' charges, and gives any maximum of the density on a bond between two like atoms of a non-metal or metalloid to those atoms.", "Electrons between the atoms, as in an electride, count as an atom's unless the density has a maximum there."], "structure": {"cell": {"a": 3.484, "b": 14.448, "c": 4.64}, "sites": [["Sc", "4c", 0, 0.076, 0.25], ["Zr", "4c", 0, 0.7597, 0.25], ["Pd", "4c", 0, 0.4212, 0.25]], "relaxed_in": "r²SCAN", "starting_structure": "a calculated one from the Alexandria database"}, "values": {"mean_charges_e": {"Sc": 1.49, "Zr": 0.32, "Pd": -1.8}, "mean_basin_volumes_Å3": {"Sc": 11.7, "Zr": 20.2, "Pd": 26.5}}, "ground_state": {"method": "r²SCAN", "program": "our DFT code", "energy_above_hull_meV_per_atom": 73, "magnetic_order": "none"}, "run_times": {"this_property": ["Our DFT code, r²SCAN single point with Bader charges (6 atoms, 864 k-points): 34 s on 4 vCPUs (Intel Xeon)."]}}